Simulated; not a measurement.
{"subject": "A step of wet etching: the Si–O bond of Si(OH)F₂–OSi(OH)₃, attacked in water by F⁻ with NH₄⁺, with 3 further water molecules", "context": "The cluster is a free molecule that stands for one site of SiO₂, with no lattice to hold it. The etchant is met in ammonium fluoride. Clusters and etchants are crossed systematically, so this needn't be a workable etch, and one step's rate isn't a film's etch rate.", "cluster_smiles": "O[Si](O)(O)[O:2][Si:1](O)(F)F", "etchant_smiles": "[F-:3].[NH4+]", "numbered_atoms": "1 is the centre, 2 leaves it, and 3 or an atom like it attacks. Protons on N, O, S and halogens are free to move, so the names are of the starting forms.", "total_charge": 0, "method": {"search": "A learned potential (OrbMol-v2), with a correction for the solvent that we fitted to DFT, searched at random for the complexes, intermediates and saddles, with protons passing directly or by way of the other molecules. It kept only paths on which the named etchant breaks the named bond, though a water may bind the centre too, and which leave the cluster's other bonds whole. So an attack by another of the molecules, on another bond or on a capping group may be faster. Most of that search ran on a quicker network that we taught to copy the potential, which then refined the lowest. All structures are closed shells, so no path by way of radicals, or of the solid's own electrons and holes, was searched.", "structures_and_vibrations": "B3LYP-D4 in PySCF, in a C-PCM continuum of water with SMD's radii (but at least 2 Å for metals), then converged the lowest candidates, followed each saddle downhill to both its ends by relaxations in short steps, and gave the vibrations, by differences of its forces. Its basis is def2-SVP on H to F, and def2-TZVP on heavier atoms without the main groups' f functions, with diffuse functions on N, chalcogens and halogens. Every structure, vibration and energy here is from DFT or beyond. ", "energies": "Final energies are single points by PySCF, in the def2-TZVPD basis with density fitting, in SMD's continuum of water at 25 °C, with SMD18's radii for Br and I and at least 2 Å for each metal. Elements past Kr have def2's scalar-relativistic core potentials, and there is no other relativity, no spin–orbit coupling and no counterpoise correction. The second continuum is C-PCM, with 1.2 times the van der Waals radii (1.32 Å for H, and at least 2.4 Å for metals) and no surface tensions. The values in a vacuum are on the same structures. There most ions with two or more negative charges don't bind their last electrons, which only the basis holds in. CCSD(T) is a composite estimate of its basis limit in a vacuum, with ωB97M-V's solvation energy added: Hartree–Fock in quadruple zeta, MP2's correlation extrapolated from triple and quadruple zeta (both by PySCF), and Psi4's DLPNO-CCSD(T) less its local MP2 in triple zeta, with its normal cut-offs, but for a tight one on pairs and looser ones on triples. The bases are jun-cc-pV(n+d)Z for H, B to F and Al to Cl, cc-pwCVnZ for the d block, and aug-cc-pwCVnZ less its highest diffuse shell for the heavier p block, with core potentials from Cu on. The d block's outer cores and the heavier p block's d shells are correlated, and other cores are frozen. On 14 small reactions of ours, the local approximation was 0.014 eV (0.6% of their mean size) from canonical CCSD(T) on average, and at most 0.04 eV (3%), and bound every complex a little too weakly.", "charges_and_bond_orders": "Charges, Wiberg's bond orders (both in intrinsic atomic orbitals) and frontier levels are ωB97M-V's in SMD. Atoms are numbered by their lines in that point's own structure, and angles are in degrees.", "free_energies": "A free energy adds to each method's energy the zero-point and thermal terms of a rigid rotor and harmonic oscillator, with Grimme's free-rotor entropy for soft modes, at 1 mol/L. Each state is the lowest arrangement that was found for it, with no symmetry number or entropy of conformers, so values are for one bond. Changes of conformer and of hydrogen bonds, the moves of protons away from an intermediate's centre or within the reactants' and products' complexes, and a metal's uptake of water are all taken to be fast.", "barriers_and_rates": "The barrier is the largest rise in free energy along the path, from the separate reactants, their complex, or any intermediate that is reached before that rise's top. B3LYP-D4, with estimated thermal terms, judges which minima off the path are so reached. But where such a minimum seemed deep enough to raise the barrier, and its way in lay within about 30 kJ/mol of that top, ωB97M-V at 25 °C settles it for all methods. Every method's barrier is along the path that is lowest by ωB97M-V, which needn't be its own lowest. Rates are Eyring's, with no tunnelling or recrossing. The continuum is that of pure water at 25 °C at every temperature, which is a rough stand-in for a hot or concentrated bath, and its own entropy is counted in the energy. Bringing molecules together costs a gas's entropy here, so a barrier from the separate reactants probably grows too fast with temperature, by roughly 15 kJ/mol in 100 K, and these rates give no reliable activation energy."}, "known_errors": "These calculations missed their check against measurements, in every method. On 31 measured rates of molecules in water, ωB97M-V's barriers are 13 kJ/mol (17%) off on average, which is over a hundredfold in rate. It orders 49 of 53 clearly different pairs of molecules' rates rightly, but its differences are about as far off as the measured ones are large. Against 19 etch rates of Si, Ge and their compounds, each taken as one site's barrier, it's 27 kJ/mol (30%) off, and orders only 16 of 21 clear pairs rightly, so it doesn't predict selectivities. Its 22 activation energies are 30 kJ/mol (51%) too low on average. No molecule tested an oxidation, fluoride's attack on Si, or any bond of Si or Ge but Si–O, and nothing tested HfO₂, ZrO₂, a low-k film or any III–V compound but AlN. For Si–O bonds, ωB97M-V's barriers are 13 kJ/mol (19%) too high on average for four methylsiloxanes with H₃O⁺ and OH⁻, but 30 (30%) too low against six etch rates of silica. In our own tests, three new searches in place of the one, with an earlier and less thorough way of following them up, moved 102 barriers by 4 kJ/mol (6%) on average, 13 of them by over 10, and by at most 26. Converging and vibrating the structures again in a triple-zeta basis on every atom moved 21 smaller cases' barriers by 1.2 kJ/mol (1.4%) on average, and by at most 4. The forces leave out the grid's response. Adding it, on a finer grid, moved 34 structures' free energies by 0.3 kJ/mol on average (0.4% of a typical barrier), and by at most 3.", "separate_reactants": {"about": "The zero of every level is the cluster alone at 1 mol/L, and the etchant together with its waters at 1 mol/L, each in the continuum. That leaves out the coming together of F⁻ and NH₄⁺ from a dilute bath, whose free energy is −6 kJ/mol by ωB97M-V at 1 mol/L, from three waters round each. The etchant's waters are arranged as in a further search, for forms with fewer hydrogen bonds, whose softer vibrations lower the free energy. ", "cluster": {"centre": "Si6", "centre's_charge": 2.1, "centre's_neighbours": [{"atoms": "Si6–O5", "group": "O(Si), which leaves", "length_ang": 1.592, "bond_order": 0.76, "charge": -1.03, "hydrogen_bonds_accepted": 0}, {"atoms": "Si6–O7", "group": "OH", "length_ang": 1.607, "bond_order": 0.8, "charge": -0.91, "hydrogen_bonds_accepted": 0, "angle_from_the_leaving_atom": 111}, {"atoms": "Si6–F8", "group": "F", "length_ang": 1.597, "bond_order": 0.64, "charge": -0.58, "hydrogen_bonds_accepted": 0, "angle_from_the_leaving_atom": 110}, {"atoms": "Si6–F9", "group": "F", "length_ang": 1.595, "bond_order": 0.65, "charge": -0.57, "hydrogen_bonds_accepted": 0, "angle_from_the_leaving_atom": 109}], "highest_filled_eV": -11.676, "lowest_empty_eV": 0.455}, "etchant_with_its_waters": {"molecules": "F⁻ + NH₄⁺ + 3 H₂O", "highest_filled_eV": -11.274, "imaginary_modes_counted_as_real_per_cm": ["50i", "33i", "23i", "15i"]}}, "mechanism": "associative: the centre takes a new group, and the bond breaks afterwards", "lowest_path_found": [{"point": "the reactants' complex", "molecules": "Si₂H₄O₅F₂ + F⁻ + NH₄⁺ + 3 H₂O", "free_energy_at_25_C_kJ_per_mol": {"ωB97M-V": 7.8, "PBE0-D3(BJ)": -3.5, "r²SCAN-D4": -3.6, "LC-ωPBE-D3(BJ)": 10.8, "ωB97M-V in C-PCM": -4.1}, "energy_without_thermal_terms_by_ωB97M-V_kJ_per_mol": -80.0, "centre": "Si6", "centre's_charge": 2.07, "centre's_neighbours": [{"atoms": "Si6–O5", "group": "O(Si), which leaves", "length_ang": 1.601, "bond_order": 0.76, "charge": -1.02, "hydrogen_bonds_accepted": 0}, {"atoms": "Si6–O7", "group": "OH", "length_ang": 1.601, "bond_order": 0.82, "charge": -0.94, "hydrogen_bonds_accepted": 1, "angle_from_the_leaving_atom": 115}, {"atoms": "Si6–F8", "group": "F", "length_ang": 1.6, "bond_order": 0.64, "charge": -0.58, "hydrogen_bonds_accepted": 0, "angle_from_the_leaving_atom": 108}, {"atoms": "Si6–F9", "group": "F", "length_ang": 1.597, "bond_order": 0.64, "charge": -0.58, "hydrogen_bonds_accepted": 0, "angle_from_the_leaving_atom": 109}]}, {"point": "saddle 1", "what": "Between the two ends of its descents, Si6–F10 forms.", "unstable_mode_per_cm": "163i", "that_mode_mostly_changes": ["Si6–F10"], "free_energy_at_25_C_kJ_per_mol": {"ωB97M-V": 26.7, "PBE0-D3(BJ)": 25.9, "r²SCAN-D4": 20.0, "LC-ωPBE-D3(BJ)": 34.3, "ωB97M-V in C-PCM": 19.6}, "energy_without_thermal_terms_by_ωB97M-V_kJ_per_mol": -62.7, "centre": "Si6", "centre's_charge": 2.03, "centre's_neighbours": [{"atoms": "Si6–O5", "group": "O(Si), which leaves", "length_ang": 1.611, "bond_order": 0.73, "charge": -1.02, "hydrogen_bonds_accepted": 0}, {"atoms": "Si6–O7", "group": "OH", "length_ang": 1.626, "bond_order": 0.78, "charge": -0.91, "hydrogen_bonds_accepted": 0, "angle_from_the_leaving_atom": 122}, {"atoms": "Si6–F8", "group": "F", "length_ang": 1.627, "bond_order": 0.59, "charge": -0.61, "hydrogen_bonds_accepted": 0, "angle_from_the_leaving_atom": 103}, {"atoms": "Si6–F9", "group": "F", "length_ang": 1.603, "bond_order": 0.63, "charge": -0.58, "hydrogen_bonds_accepted": 0, "angle_from_the_leaving_atom": 111}, {"atoms": "Si6–F10", "group": "F", "length_ang": 2.343, "bond_order": 0.17, "charge": -0.66, "hydrogen_bonds_accepted": 2, "angle_from_the_leaving_atom": 84}]}, {"point": "intermediate 1", "what": "an adduct", "molecules": "Si₂H₄O₅F₃⁻ + NH₄⁺ + 3 H₂O", "free_energy_at_25_C_kJ_per_mol": {"ωB97M-V": -16.1, "PBE0-D3(BJ)": -15.4, "r²SCAN-D4": -18.0, "LC-ωPBE-D3(BJ)": -8.7, "ωB97M-V in C-PCM": -23.7}, "energy_without_thermal_terms_by_ωB97M-V_kJ_per_mol": -106.1, "centre": "Si6", "centre's_charge": 2.0, "centre's_neighbours": [{"atoms": "Si6–O5", "group": "O(Si), which leaves", "length_ang": 1.649, "bond_order": 0.68, "charge": -1.03, "hydrogen_bonds_accepted": 0}, {"atoms": "Si6–O7", "group": "OH", "length_ang": 1.672, "bond_order": 0.69, "charge": -0.88, "hydrogen_bonds_accepted": 1, "angle_from_the_leaving_atom": 122}, {"atoms": "Si6–F8", "group": "F", "length_ang": 1.711, "bond_order": 0.48, "charge": -0.63, "hydrogen_bonds_accepted": 1, "angle_from_the_leaving_atom": 91}, {"atoms": "Si6–F9", "group": "F", "length_ang": 1.729, "bond_order": 0.48, "charge": -0.64, "hydrogen_bonds_accepted": 1, "angle_from_the_leaving_atom": 92}, {"atoms": "Si6–F10", "group": "F", "length_ang": 1.636, "bond_order": 0.6, "charge": -0.6, "hydrogen_bonds_accepted": 0, "angle_from_the_leaving_atom": 118}]}, {"point": "saddle 2", "what": "Between the two ends of its descents, Si6–O12 forms.", "unstable_mode_per_cm": "82i", "that_mode_mostly_changes": ["Si6–O12"], "free_energy_at_25_C_kJ_per_mol": {"ωB97M-V": 20.2, "PBE0-D3(BJ)": 29.9, "r²SCAN-D4": 21.8, "LC-ωPBE-D3(BJ)": 31.8, "ωB97M-V in C-PCM": 15.9}, "energy_without_thermal_terms_by_ωB97M-V_kJ_per_mol": -71.4, "centre": "Si6", "centre's_charge": 1.97, "centre's_neighbours": [{"atoms": "Si6–O5", "group": "O(Si), which leaves", "length_ang": 1.684, "bond_order": 0.63, "charge": -1.04, "hydrogen_bonds_accepted": 0}, {"atoms": "Si6–O7", "group": "OH", "length_ang": 1.688, "bond_order": 0.65, "charge": -0.9, "hydrogen_bonds_accepted": 1, "angle_from_the_leaving_atom": 105}, {"atoms": "Si6–F8", "group": "F", "length_ang": 1.662, "bond_order": 0.57, "charge": -0.62, "hydrogen_bonds_accepted": 0, "angle_from_the_leaving_atom": 151}, {"atoms": "Si6–F9", "group": "F", "length_ang": 1.699, "bond_order": 0.5, "charge": -0.62, "hydrogen_bonds_accepted": 1, "angle_from_the_leaving_atom": 88}, {"atoms": "Si6–F10", "group": "F", "length_ang": 1.708, "bond_order": 0.51, "charge": -0.62, "hydrogen_bonds_accepted": 1, "angle_from_the_leaving_atom": 91}, {"atoms": "Si6–O12", "group": "OH₂", "length_ang": 2.604, "bond_order": 0.12, "charge": -0.75, "hydrogen_bonds_accepted": 0, "angle_from_the_leaving_atom": 77}]}, {"point": "intermediate 2", "what": "an adduct", "molecules": "Si₂H₆O₆F₃⁻ + NH₄⁺ + 2 H₂O", "free_energy_at_25_C_kJ_per_mol": {"ωB97M-V": 12.1, "PBE0-D3(BJ)": 21.7, "r²SCAN-D4": 10.5, "LC-ωPBE-D3(BJ)": 21.1, "ωB97M-V in C-PCM": 4.8}, "energy_without_thermal_terms_by_ωB97M-V_kJ_per_mol": -88.7, "centre": "Si6", "centre's_charge": 1.93, "centre's_neighbours": [{"atoms": "Si6–O5", "group": "O(Si), which leaves", "length_ang": 1.72, "bond_order": 0.57, "charge": -1.04, "hydrogen_bonds_accepted": 0}, {"atoms": "Si6–O7", "group": "OH", "length_ang": 1.731, "bond_order": 0.6, "charge": -0.89, "hydrogen_bonds_accepted": 1, "angle_from_the_leaving_atom": 94}, {"atoms": "Si6–F8", "group": "F", "length_ang": 1.695, "bond_order": 0.52, "charge": -0.64, "hydrogen_bonds_accepted": 0, "angle_from_the_leaving_atom": 172}, {"atoms": "Si6–F9", "group": "F", "length_ang": 1.725, "bond_order": 0.47, "charge": -0.62, "hydrogen_bonds_accepted": 1, "angle_from_the_leaving_atom": 89}, {"atoms": "Si6–F10", "group": "F", "length_ang": 1.726, "bond_order": 0.48, "charge": -0.63, "hydrogen_bonds_accepted": 1, "angle_from_the_leaving_atom": 92}, {"atoms": "Si6–O12", "group": "OH₂", "length_ang": 1.944, "bond_order": 0.37, "charge": -0.69, "hydrogen_bonds_accepted": 0, "angle_from_the_leaving_atom": 87}]}, {"point": "saddle 3", "what": "Between the two ends of its descents, H20 moves from O13 to O14, H26 moves from O12 to O13 and H28 moves from O14 to O5.", "unstable_mode_per_cm": "580i", "that_mode_mostly_changes": ["O13–H20", "O14–H20"], "free_energy_at_25_C_kJ_per_mol": {"ωB97M-V": 51.0, "PBE0-D3(BJ)": 50.4, "r²SCAN-D4": 34.3, "LC-ωPBE-D3(BJ)": 51.9, "ωB97M-V in C-PCM": 50.6}, "energy_without_thermal_terms_by_ωB97M-V_kJ_per_mol": -41.6, "centre": "Si6", "centre's_charge": 1.92, "centre's_neighbours": [{"atoms": "Si6–O5", "group": "O(Si), which leaves", "length_ang": 1.823, "bond_order": 0.47, "charge": -1.0, "hydrogen_bonds_accepted": 1}, {"atoms": "Si6–O7", "group": "OH", "length_ang": 1.767, "bond_order": 0.57, "charge": -0.9, "hydrogen_bonds_accepted": 1, "angle_from_the_leaving_atom": 93}, {"atoms": "Si6–F8", "group": "F", "length_ang": 1.713, "bond_order": 0.48, "charge": -0.65, "hydrogen_bonds_accepted": 0, "angle_from_the_leaving_atom": 89}, {"atoms": "Si6–F9", "group": "F", "length_ang": 1.716, "bond_order": 0.5, "charge": -0.66, "hydrogen_bonds_accepted": 0, "angle_from_the_leaving_atom": 175}, {"atoms": "Si6–F10", "group": "F", "length_ang": 1.708, "bond_order": 0.49, "charge": -0.66, "hydrogen_bonds_accepted": 0, "angle_from_the_leaving_atom": 89}, {"atoms": "Si6–O12", "group": "OH", "length_ang": 1.81, "bond_order": 0.5, "charge": -0.82, "hydrogen_bonds_accepted": 2, "angle_from_the_leaving_atom": 87}], "other_changing_bonds": [{"atoms": "O5–H28", "length_ang": 1.534, "bond_order": 0.17}, {"atoms": "O12–H26", "length_ang": 1.523, "bond_order": 0.19}, {"atoms": "O13–H20", "length_ang": 1.234, "bond_order": 0.4}, {"atoms": "O13–H26", "length_ang": 1.033, "bond_order": 0.65}, {"atoms": "O14–H20", "length_ang": 1.185, "bond_order": 0.44}, {"atoms": "O14–H28", "length_ang": 1.029, "bond_order": 0.65}]}, {"point": "intermediate 3", "what": "an adduct", "molecules": "Si₂H₆O₆F₃⁻ + NH₄⁺ + 2 H₂O", "free_energy_at_25_C_kJ_per_mol": {"ωB97M-V": 39.0, "PBE0-D3(BJ)": 43.6, "r²SCAN-D4": 31.9, "LC-ωPBE-D3(BJ)": 44.6, "ωB97M-V in C-PCM": 30.7}, "energy_without_thermal_terms_by_ωB97M-V_kJ_per_mol": -55.7, "centre": "Si6", "centre's_charge": 1.94, "centre's_neighbours": [{"atoms": "Si6–O5", "group": "OH(Si), which leaves", "length_ang": 2.011, "bond_order": 0.32, "charge": -0.86, "hydrogen_bonds_accepted": 0}, {"atoms": "Si6–O7", "group": "OH", "length_ang": 1.748, "bond_order": 0.59, "charge": -0.89, "hydrogen_bonds_accepted": 1, "angle_from_the_leaving_atom": 89}, {"atoms": "Si6–F8", "group": "F", "length_ang": 1.694, "bond_order": 0.5, "charge": -0.64, "hydrogen_bonds_accepted": 0, "angle_from_the_leaving_atom": 85}, {"atoms": "Si6–F9", "group": "F", "length_ang": 1.683, "bond_order": 0.53, "charge": -0.64, "hydrogen_bonds_accepted": 0, "angle_from_the_leaving_atom": 176}, {"atoms": "Si6–F10", "group": "F", "length_ang": 1.692, "bond_order": 0.51, "charge": -0.65, "hydrogen_bonds_accepted": 0, "angle_from_the_leaving_atom": 86}, {"atoms": "Si6–O12", "group": "OH", "length_ang": 1.768, "bond_order": 0.55, "charge": -0.84, "hydrogen_bonds_accepted": 2, "angle_from_the_leaving_atom": 84}]}, {"point": "saddle 4", "what": "Between the two ends of its descents, Si6–O5 breaks.", "unstable_mode_per_cm": "32i", "that_mode_mostly_changes": ["O5–Si6"], "free_energy_at_25_C_kJ_per_mol": {"ωB97M-V": 38.0, "PBE0-D3(BJ)": 45.0, "r²SCAN-D4": 35.9, "LC-ωPBE-D3(BJ)": 47.2, "ωB97M-V in C-PCM": 33.5}, "energy_without_thermal_terms_by_ωB97M-V_kJ_per_mol": -55.5, "note": "By ωB97M-V, with the thermal terms, it lies under a neighbouring minimum, and so is no barrier from that side.", "centre": "Si6", "centre's_charge": 1.95, "centre's_neighbours": [{"atoms": "Si6–O5", "group": "OH(Si), which leaves", "length_ang": 2.147, "bond_order": 0.25, "charge": -0.86, "hydrogen_bonds_accepted": 0}, {"atoms": "Si6–O7", "group": "OH", "length_ang": 1.73, "bond_order": 0.6, "charge": -0.89, "hydrogen_bonds_accepted": 1, "angle_from_the_leaving_atom": 84}, {"atoms": "Si6–F8", "group": "F", "length_ang": 1.685, "bond_order": 0.52, "charge": -0.64, "hydrogen_bonds_accepted": 0, "angle_from_the_leaving_atom": 84}, {"atoms": "Si6–F9", "group": "F", "length_ang": 1.712, "bond_order": 0.48, "charge": -0.61, "hydrogen_bonds_accepted": 1, "angle_from_the_leaving_atom": 86}, {"atoms": "Si6–F10", "group": "F", "length_ang": 1.674, "bond_order": 0.54, "charge": -0.64, "hydrogen_bonds_accepted": 0, "angle_from_the_leaving_atom": 180}, {"atoms": "Si6–O12", "group": "OH", "length_ang": 1.74, "bond_order": 0.6, "charge": -0.88, "hydrogen_bonds_accepted": 1, "angle_from_the_leaving_atom": 85}]}, {"point": "the products' complex", "molecules": "SiH₂O₂F₃⁻ + SiH₄O₄ + NH₄⁺ + 2 H₂O", "free_energy_at_25_C_kJ_per_mol": {"ωB97M-V": -5.0, "PBE0-D3(BJ)": -3.7, "r²SCAN-D4": -10.5, "LC-ωPBE-D3(BJ)": 3.1, "ωB97M-V in C-PCM": -10.9}, "energy_without_thermal_terms_by_ωB97M-V_kJ_per_mol": -98.8, "centre": "Si6", "centre's_charge": 2.0, "centre's_neighbours": [{"atoms": "Si6–O5", "group": "OH(Si), which leaves", "length_ang": 4.689, "bond_order": 0, "charge": -0.94, "hydrogen_bonds_accepted": 0}, {"atoms": "Si6–O7", "group": "OH", "length_ang": 1.673, "bond_order": 0.68, "charge": -0.88, "hydrogen_bonds_accepted": 1}, {"atoms": "Si6–F8", "group": "F", "length_ang": 1.64, "bond_order": 0.59, "charge": -0.6, "hydrogen_bonds_accepted": 0}, {"atoms": "Si6–F9", "group": "F", "length_ang": 1.707, "bond_order": 0.48, "charge": -0.62, "hydrogen_bonds_accepted": 1}, {"atoms": "Si6–F10", "group": "F", "length_ang": 1.704, "bond_order": 0.51, "charge": -0.65, "hydrogen_bonds_accepted": 0}, {"atoms": "Si6–O12", "group": "OH", "length_ang": 1.672, "bond_order": 0.68, "charge": -0.88, "hydrogen_bonds_accepted": 1}], "imaginary_modes_counted_as_real_per_cm": ["19i"]}], "barrier": {"at_25_C_kJ_per_mol": {"ωB97M-V": 67.1, "PBE0-D3(BJ)": 65.8, "r²SCAN-D4": 53.9, "LC-ωPBE-D3(BJ)": 60.7, "ωB97M-V in C-PCM": 74.4}, "range_over_the_methods_kJ_per_mol": 20.5, "that_range_as_percent_of_ωB97M-V's_barrier": 31, "by_ωB97M-V_it_runs": "from intermediate 1 to saddle 3", "its_parts_by_ωB97M-V_kJ_per_mol": {"energy_in_a_vacuum": 114.9, "the_continuum": -50.4, "zero_point_energy": -7.4, "thermal_enthalpy": -7.5, "minus_T_times_entropy": 17.5}, "the_same_rise_by_the_structures'_B3LYP-D4_kJ_per_mol": 70.4}, "rates": [{"celsius": 25, "barrier_by_ωB97M-V_kJ_per_mol": 67.1, "log10_of_the_rate_per_second_with_1_mol_per_L_of_etchant_with_its_parts_together": {"ωB97M-V": 1.0, "PBE0-D3(BJ)": 1.3, "r²SCAN-D4": 3.4, "LC-ωPBE-D3(BJ)": 2.2, "ωB97M-V in C-PCM": -0.2}}, {"celsius": 80, "barrier_by_ωB97M-V_kJ_per_mol": 70.0, "log10_of_the_rate_per_second_with_1_mol_per_L_of_etchant_with_its_parts_together": {"ωB97M-V": 2.5, "PBE0-D3(BJ)": 2.7, "r²SCAN-D4": 4.7, "LC-ωPBE-D3(BJ)": 2.9, "ωB97M-V in C-PCM": 1.4}}], "another_path": {"mechanism": "associative: the centre takes a new group, and the bond breaks afterwards", "points": ["the reactants' complex", "saddle 1", "intermediate 1", "saddle 2", "intermediate 2", {"point": "saddle 5", "what": "Between the two ends of its descents, Si6–O5 breaks, H21 moves from O14 to O13, H25 moves from O13 to O5 and H28 moves from O7 to O14.", "unstable_mode_per_cm": "541i", "that_mode_mostly_changes": ["O14–H21", "O13–H21"], "free_energy_at_25_C_kJ_per_mol": {"ωB97M-V": 51.7, "PBE0-D3(BJ)": 53.1, "r²SCAN-D4": 36.7, "LC-ωPBE-D3(BJ)": 53.6, "ωB97M-V in C-PCM": 55.3}, "energy_without_thermal_terms_by_ωB97M-V_kJ_per_mol": -38.1, "centre": "Si6", "centre's_charge": 1.92, "centre's_neighbours": [{"atoms": "Si6–O5", "group": "O(Si), which leaves", "length_ang": 1.849, "bond_order": 0.45, "charge": -1.0, "hydrogen_bonds_accepted": 1}, {"atoms": "Si6–O7", "group": "OH", "length_ang": 1.766, "bond_order": 0.55, "charge": -0.88, "hydrogen_bonds_accepted": 1, "angle_from_the_leaving_atom": 91}, {"atoms": "Si6–F8", "group": "F", "length_ang": 1.744, "bond_order": 0.47, "charge": -0.63, "hydrogen_bonds_accepted": 1, "angle_from_the_leaving_atom": 88}, {"atoms": "Si6–F9", "group": "F", "length_ang": 1.712, "bond_order": 0.5, "charge": -0.66, "hydrogen_bonds_accepted": 0, "angle_from_the_leaving_atom": 175}, {"atoms": "Si6–F10", "group": "F", "length_ang": 1.719, "bond_order": 0.49, "charge": -0.64, "hydrogen_bonds_accepted": 0, "angle_from_the_leaving_atom": 87}, {"atoms": "Si6–O12", "group": "OH", "length_ang": 1.751, "bond_order": 0.56, "charge": -0.89, "hydrogen_bonds_accepted": 1, "angle_from_the_leaving_atom": 91}], "other_changing_bonds": [{"atoms": "O5–H25", "length_ang": 1.516, "bond_order": 0.18}, {"atoms": "O7–H28", "length_ang": 1.51, "bond_order": 0.2}, {"atoms": "O13–H21", "length_ang": 1.172, "bond_order": 0.46}, {"atoms": "O13–H25", "length_ang": 1.035, "bond_order": 0.64}, {"atoms": "O14–H21", "length_ang": 1.249, "bond_order": 0.38}, {"atoms": "O14–H28", "length_ang": 1.035, "bond_order": 0.64}]}, "the products' complex"], "barrier_at_25_C_kJ_per_mol": {"ωB97M-V": 67.9, "PBE0-D3(BJ)": 68.5, "r²SCAN-D4": 54.7, "LC-ωPBE-D3(BJ)": 62.4, "ωB97M-V in C-PCM": 79.1}}, "net_reaction": {"about": "That bond's reaction with the neutral reagent, between separate molecules in the continuum with no explicit water, each at 1 mol/L but for water, which is pure. Against eight measured equilibria, ωB97M-V's net reactions are 28 kJ/mol (109%) too favourable for the four in which HF replaces a borate's OH, and 6 (47%) off on average for the rest. Against the NBS tables (Wagman et al., J. Phys. Chem. Ref. Data 11, Suppl. 2, 1982), ωB97M-V in SMD hydrates a lone HF 14 kJ/mol (43%) too weakly, and a water 4 kJ/mol (16%) too strongly, which by itself makes the side with HF too high.", "smiles": "F + O[Si](O)(O)O[Si](O)(F)F >> O[Si](F)(F)F + O[Si](O)(O)O", "free_energy_at_25_C_kJ_per_mol": {"ωB97M-V": -22.5, "PBE0-D3(BJ)": -21.0, "r²SCAN-D4": -25.7, "LC-ωPBE-D3(BJ)": -18.8, "CCSD(T)": -22.6, "ωB97M-V in C-PCM": -18.9}, "energy_without_thermal_terms_by_ωB97M-V_kJ_per_mol": -11.9}, "other_saddles_or_held_points": {"about": "These are the structures' own B3LYP-D4 energies, with no thermal terms, above the reactants' complex. None is on the paths above.", "list": [{"between": ["the reactants' complex", "an adduct"], "is_a_saddle": true, "energy_kJ_per_mol": 31.5, "changing_bonds_ang": ["Si–O 2.26"]}, {"between": ["an adduct", "an adduct"], "is_a_saddle": true, "energy_kJ_per_mol": 40.8, "changing_bonds_ang": ["O–H 1.24", "O–H 1.18"]}, {"between": ["the products' complex", "an adduct"], "is_a_saddle": true, "energy_kJ_per_mol": 64.2, "changing_bonds_ang": ["O–Si 1.89", "O–H 1.27", "O–H 1.16"]}, {"between": ["intermediate 3", "an adduct"], "is_a_saddle": true, "energy_kJ_per_mol": 64.7, "changing_bonds_ang": ["O–H 1.28", "O–H 1.15"]}, {"between": ["an adduct", "an adduct"], "is_a_saddle": true, "energy_kJ_per_mol": 74.3, "changing_bonds_ang": ["Si–F 2.15", "F–H 1.11", "O–H 1.24"]}]}, "starts_in_the_search": 9530, "series": ["Si–OSi(OH)₃, with OH or F on the centre, in which what changes is the number of F groups on the centre", "M(OH)F₂–OM(OH)₃, in which what changes is the element M", "Si(OH)F₂–OSi(OH)₃ with each etchant"], "structures_ang": {"the separate cluster": ["O -1.873 1.685 -0.777", "Si -0.954 0.345 -0.823", "O -0.607 0.201 -2.406", "O -1.655 -0.974 -0.166", "O 0.406 0.544 0.062", "Si 1.476 0.082 1.145", "O 1.828 -1.475 0.961", "F 0.938 0.383 2.619", "F 2.775 0.997 1.005", "H -2.226 1.993 0.071", "H -0.064 -0.541 -2.711", "H -2.493 -1.302 -0.526", "H 2.450 -1.937 1.546"], "the reactants' complex": ["O 1.807 -0.729 -0.560", "Si 0.907 -2.052 -0.250", "O 1.750 -3.409 -0.580", "O 0.487 -2.198 1.307", "O -0.438 -1.972 -1.197", "Si -1.911 -1.390 -1.430", "O -2.420 -0.372 -0.304", "F -2.912 -2.627 -1.603", "F -1.972 -0.646 -2.842", "F -1.516 -0.728 1.950", "N -0.132 1.592 1.980", "O -1.294 2.187 -0.601", "O 2.578 0.804 1.614", "O 0.823 1.205 -2.045", "H 1.436 0.005 -1.140", "H 2.300 -3.434 -1.378", "H -0.282 -1.644 1.634", "H -2.095 -0.513 0.674", "H -0.286 2.209 2.782", "H 0.077 1.644 -1.566", "H -1.875 1.397 -0.545", "H -0.479 2.044 1.115", "H -0.665 0.697 2.100", "H -1.851 2.907 -0.936", "H 3.184 1.497 1.311", "H 1.479 1.901 -2.195", "H 0.887 1.381 1.884", "H 2.412 0.243 0.821"], "saddle 1": ["O -2.063 -1.848 -0.764", "Si -0.473 -2.006 -1.082", "O -0.245 -3.611 -1.264", "O 0.012 -1.237 -2.434", "O 0.396 -1.405 0.172", "Si 0.743 -1.459 1.745", "O -0.381 -1.841 2.856", "F 1.662 -2.797 1.863", "F 1.854 -0.372 2.138", "F -0.572 0.477 1.863", "N 1.841 1.604 -0.801", "O -2.256 0.748 -0.029", "O 0.889 2.594 1.621", "O -0.647 1.387 -2.125", "H -2.332 -0.937 -0.481", "H 0.623 -3.939 -1.542", "H -0.180 -0.267 -2.469", "H -1.020 -1.116 2.974", "H 1.597 1.999 0.143", "H 2.219 0.657 -0.697", "H 2.542 2.197 -1.259", "H 0.972 1.570 -1.377", "H -3.050 1.216 0.269", "H -1.635 0.696 0.760", "H 1.522 2.634 2.354", "H 0.332 1.784 1.796", "H -1.015 1.955 -2.818", "H -1.334 1.317 -1.414"], "intermediate 1": ["O 0.187 -3.120 -1.410", "Si -0.524 -1.668 -1.126", "O -1.360 -1.308 -2.483", "O -1.545 -1.764 0.142", "O 0.598 -0.533 -0.813", "Si 2.204 -0.251 -0.565", "O 2.903 -0.405 0.946", "F 1.878 1.389 -0.204", "F 2.624 -1.885 -0.944", "F 3.101 0.236 -1.845", "N -0.875 1.991 0.103", "O 1.332 0.161 3.131", "O -1.168 0.022 2.127", "O -2.523 1.156 -2.137", "H 1.157 -3.091 -1.311", "H -1.861 -0.458 -2.449", "H -1.462 1.750 -0.720", "H 3.282 -1.281 1.114", "H -1.047 2.963 0.376", "H 1.938 0.010 2.366", "H -1.107 1.353 0.895", "H 0.126 1.860 -0.124", "H 1.539 1.055 3.443", "H -1.806 0.034 2.856", "H -0.265 0.059 2.546", "H -1.400 -1.156 0.913", "H -2.458 1.735 -2.914", "H -3.468 1.144 -1.913"], "saddle 2": ["O -1.591 -1.524 1.649", "Si -0.899 -1.512 0.167", "O 0.524 -2.324 0.246", "O -1.976 -2.290 -0.803", "O -0.626 -0.008 -0.358", "Si -0.559 0.938 -1.750", "O 0.889 0.520 -2.511", "F -1.189 2.122 -2.731", "F 0.139 2.175 -0.819", "F -1.548 -0.176 -2.587", "N 1.697 1.101 1.288", "O -2.786 1.700 -0.636", "O 2.520 -0.747 -0.732", "O 0.218 -0.322 3.342", "H -1.021 -1.153 2.363", "H 1.315 -1.860 -0.122", "H -2.088 -1.847 -1.663", "H 0.782 -0.067 -3.273", "H 1.033 1.611 0.681", "H -3.195 0.966 -0.153", "H 0.777 -0.947 3.832", "H 2.379 1.753 1.689", "H 2.182 0.403 0.689", "H -3.429 1.923 -1.327", "H 3.376 -1.033 -1.084", "H 2.047 -0.285 -1.470", "H 1.184 0.618 2.053", "H -0.152 0.265 4.021"], "intermediate 2": ["O -0.374 -0.835 2.717", "Si -0.248 -1.293 1.134", "O 1.109 -2.199 1.003", "O -1.539 -2.215 0.691", "O -0.183 0.061 0.280", "Si -0.990 0.789 -1.053", "O -0.477 -0.427 -2.173", "F -1.822 1.690 -2.222", "F 0.387 1.795 -1.314", "F -2.469 -0.016 -0.673", "N 2.744 0.554 -0.634", "O -1.575 2.177 0.176", "O 1.689 -1.863 -1.647", "O -1.635 1.627 2.748", "H -0.531 -1.504 3.400", "H 1.425 -2.291 0.073", "H -2.204 -1.691 0.204", "H -0.741 -0.252 -3.087", "H 1.901 1.133 -0.829", "H -1.593 1.949 1.160", "H -1.116 2.274 3.250", "H 3.575 0.976 -1.060", "H 2.572 -0.395 -1.032", "H -2.442 2.552 -0.047", "H 1.961 -2.458 -2.361", "H 0.868 -1.384 -1.960", "H 2.883 0.480 0.379", "H -1.173 0.766 2.878"], "saddle 3": ["O -0.763 -0.124 -3.158", "Si -0.205 0.831 -1.955", "O 1.037 1.792 -2.435", "O -1.337 1.955 -1.521", "O 0.261 -0.097 -0.707", "Si -0.544 -1.612 -0.089", "O -0.654 -2.312 -1.708", "F -2.073 -0.887 -0.362", "F -1.294 -2.979 0.627", "F 0.999 -2.307 0.144", "N -1.393 1.708 1.394", "O -0.478 -0.859 1.555", "O 1.808 -0.289 2.530", "O 2.525 0.446 0.352", "H -0.797 -1.066 -2.812", "H 1.882 1.370 -2.648", "H -2.262 1.741 -1.713", "H 0.127 -2.843 -1.914", "H -2.325 1.815 1.805", "H 2.275 0.116 1.462", "H 3.221 -0.130 -0.007", "H -0.746 2.348 1.866", "H -1.059 0.708 1.502", "H -0.995 -1.384 2.183", "H 1.711 0.454 3.147", "H 0.858 -0.550 2.220", "H -1.432 1.940 0.384", "H 1.653 0.214 -0.142"], "intermediate 3": ["O 1.306 1.186 -2.785", "Si -0.048 0.549 -2.136", "O -1.021 1.820 -1.788", "O -0.717 -0.580 -3.083", "O 0.276 -0.168 -0.675", "Si -0.777 -1.634 0.212", "O -0.808 -2.483 -1.316", "F -2.145 -0.789 -0.320", "F -1.658 -2.801 1.046", "F 0.726 -2.320 0.582", "N -1.271 2.019 1.066", "O -0.678 -0.595 1.638", "O 1.585 0.018 2.937", "O 2.433 0.574 0.454", "H 1.937 0.598 -3.228", "H -1.176 2.520 -2.439", "H -0.844 -1.435 -2.563", "H -0.057 -3.085 -1.414", "H -1.270 2.107 0.032", "H 2.280 0.372 1.417", "H 1.158 0.099 -0.207", "H -1.053 1.015 1.324", "H -0.560 2.644 1.461", "H -1.318 -0.877 2.308", "H 0.738 -0.287 2.510", "H 1.967 -0.773 3.346", "H -2.190 2.285 1.433", "H 3.185 0.023 0.186"], "saddle 4": ["O 0.615 1.743 -1.883", "Si 1.683 0.887 -1.002", "O 2.531 -0.217 -1.835", "O 2.733 1.958 -0.347", "O 0.900 0.020 0.181", "Si 0.318 -2.034 0.404", "O -0.932 -1.381 1.406", "F 1.404 -2.019 1.692", "F -0.718 -1.773 -0.934", "F -0.133 -3.636 0.586", "N -2.313 0.864 0.688", "O 1.629 -2.379 -0.687", "O -1.725 0.430 -2.104", "O 0.192 1.578 2.211", "H -0.263 1.319 -2.067", "H 2.324 -1.136 -1.484", "H 2.420 2.852 -0.145", "H -0.672 -1.336 2.337", "H -1.844 -0.034 0.996", "H 0.033 1.098 3.040", "H 0.627 0.547 0.987", "H -1.777 1.649 1.078", "H -2.291 0.904 -0.347", "H 1.322 -2.900 -1.443", "H -2.223 0.336 -2.930", "H -1.442 -0.473 -1.842", "H -3.281 0.907 1.021", "H 0.882 2.225 2.427"], "the products' complex": ["O 1.642 0.475 -1.610", "Si 0.358 -0.217 -2.363", "O 0.740 -0.265 -3.958", "O 0.126 -1.749 -1.860", "O -0.958 0.731 -2.203", "Si -0.880 -1.435 1.955", "O -1.924 -0.137 2.113", "F 0.182 -1.747 3.164", "F 0.262 -0.376 1.258", "F -2.004 -2.497 2.671", "N 0.957 2.405 0.361", "O -0.802 -2.368 0.569", "O 2.744 -1.016 0.325", "O -1.768 1.740 0.181", "H 2.168 -0.095 -0.987", "H 0.077 -0.595 -4.582", "H -0.218 -1.939 -0.948", "H -2.791 -0.357 2.485", "H 1.311 1.782 -0.397", "H -1.916 1.082 0.908", "H -1.276 1.045 -1.318", "H 1.225 3.377 0.178", "H -0.084 2.313 0.388", "H -1.378 -3.147 0.566", "H 1.935 -0.857 0.853", "H 3.460 -0.584 0.816", "H 1.350 2.105 1.258", "H -2.538 2.328 0.177"], "saddle 5": ["O 0.570 -0.401 3.254", "Si 1.233 -0.098 1.783", "O 1.929 1.400 1.735", "O 2.547 -1.044 1.524", "O 0.120 -0.307 0.625", "Si -1.582 0.415 0.587", "O -2.210 -1.004 -0.256", "F -1.880 -0.364 2.118", "F -3.141 1.115 0.692", "F -0.934 1.769 1.425", "N 1.280 2.122 -1.141", "O -1.230 1.208 -0.934", "O 0.959 -1.200 -1.611", "O -1.204 -1.916 -2.397", "H -0.406 -0.459 3.188", "H 1.333 2.120 1.997", "H 2.425 -2.004 1.506", "H -2.520 -1.688 0.354", "H 1.704 2.004 -0.208", "H -1.298 -2.881 -2.452", "H -0.036 -1.620 -2.065", "H 1.823 1.585 -1.825", "H 1.300 3.113 -1.403", "H -1.589 0.756 -1.709", "H 0.661 -0.838 -0.688", "H 1.573 -1.934 -1.446", "H 0.272 1.760 -1.113", "H -1.698 -1.609 -1.541"]}, "run_times": ["search by a learned potential (OrbMol-v2) plus a model of solvation (28 atoms): 798 s on 32 vCPUs (AMD EPYC).", "convergence of saddles, with the descents to their ends, by B3LYP-D4 in C-PCM water, in PySCF, 10 runs (28 atoms): 190 to 1,701 s each on 16 vCPUs (AMD EPYC, Intel Xeon).", "relaxation of the lowest candidates by B3LYP-D4 in C-PCM water, in PySCF, 5 runs (28 atoms): 381 to 618 s each on 16 vCPUs (AMD EPYC).", "vibrations by B3LYP-D4 in C-PCM water, in PySCF, 11 runs (28 atoms): 541 to 900 s each on 32 vCPUs (AMD EPYC, Intel Xeon).", "def2-TZVPD single points in PySCF, in four functionals in SMD water, and in ωB97M-V also in C-PCM and a vacuum, 14 runs (28 atoms): 584 to 1,017 s each on 8 vCPUs (AMD EPYC, Intel Xeon).", "search by a learned potential (OrbMol-v2) plus a model of solvation, 2 runs (13 to 15 atoms): 153 to 397 s each on 16 vCPUs (AMD EPYC).", "relaxation of the lowest candidates by B3LYP-D4 in C-PCM water, in PySCF, 5 runs (2 to 15 atoms): 12 to 459 s each on 4 vCPUs (AMD EPYC).", "vibrations by B3LYP-D4 in C-PCM water, in PySCF (13 atoms): 144 s on 16 vCPUs (AMD EPYC).", "vibrations by B3LYP-D4 in C-PCM water, in PySCF, 4 runs (2 to 15 atoms): 7 to 250 s each on 4 vCPUs (AMD EPYC).", "search by a learned potential (OrbMol-v2) plus a model of solvation, 3 runs (2 to 9 atoms): 11 to 208 s each on 4 vCPUs (AMD EPYC).", "def2-TZVPD single points in PySCF, in four functionals in SMD water, and in ωB97M-V also in C-PCM and a vacuum, 5 runs (2 to 15 atoms): 11 to 222 s each on 4 vCPUs (AMD EPYC, Intel Xeon)."]}